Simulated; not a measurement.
{"formula": "KPaAs2", "space_group": "R-3m", "property": "lattice thermal conductivity", "of": {"temperature_K": 600}, "method": {"name": "the phonons' Boltzmann equation with three-phonon, four-phonon and isotope scattering, and wave-like tunnelling between branches, on forces from r²SCAN+rVV10", "program": "The DFT code, phono3py 4.13 and FourPhonon 1.3, with our own scripts for the force constants", "known_error": "In our test of r²SCAN near 300 K on 44 crystals that are bonded in three dimensions, it lay typically 13% above single crystals' measured values and 50% above polycrystals', and one in ten was off by a factor of 2."}, "notes": ["The crystal is taken as perfectly ordered, and any mixing of its elements on one kind of site, as in a solid solution, would usually lower the conductivity, and greatly if their masses differ widely.", "The conductivity is a mean over directions, for the perfect lattice as it is at 0 K, whether or not that survives to this temperature.", "The force constants were fitted to the forces in 108 randomly displaced supercells, with Born charges found by perturbation theory with r²SCAN.", "The strongest bonds set the cubic forces' share, which says little of a loosely held atom.", "The carriers' medians are weighted by the heat that each mode carries, and that of the free path needn't be the product of the other two. These medians follow whichever modes still carry the heat, so more scattering can raise them.", "The carriers' speed along a direction is only its part that way, and the figures that name no direction are of the mean.", "Branches are counted from the lowest at each wavevector.", "The phonons' mesh has 3,969 wavevectors, and a listed mode's share of the heat is that of all its equivalent wavevectors together. The modes nearest Γ also stand for the longer waves that the mesh misses, so their shares, and those of the lowest frequencies, depend on the mesh.", "Tunnelling between branches is in the conductivity, and is left out of the shares of the heat and of the medians.", "The grains' walls are taken to scatter every phonon. The values by axis within one grain include tunnelling.", "Pa is taken as one isotope, and the defects that radioactive decay leaves in a real crystal, which lower its conductivity, are left out.", "Wavevectors q are in the reciprocal axes of the conventional cell.", "The vibrations are calculated without spin–orbit coupling, which can shift them with such heavy atoms.", "The remaining notes are on the crystal's structure and ground state.", "Few compounds of Pa have been made, so a missing competing phase is likelier than usual.", "The gap in r²SCAN+rVV10 is typically 20 to 30% too narrow, by our tests."], "caution": "Some of these results are doubtful; see the notes after them.", "structure": {"cell": {"a": 4.253, "c": 22.55}, "sites": [["K", "3a", 0, 0, 0], ["Pa", "3b", 0, 0, 0.5], ["As", "6c", 0, 0, 0.2304]], "relaxed_in": "r²SCAN+rVV10", "starting_structure": "a calculated one from the Alexandria database"}, "values": {"conductivity_W_per_m_K": 2.9, "conductivity_by_axis_W_per_m_K": {"a": 3.8, "b": 3.8, "c": 0.91}, "isotopically_pure_conductivity_W_per_m_K": 2.9, "conductivity_in_100_nm_grains_W_per_m_K": 2.3, "conductivity_by_axis_within_one_100_nm_grain_W_per_m_K": {"a": 3.1, "b": 3.1, "c": 0.65}, "frequency_below_which_heat_is_carried_in_100_nm_grains_cm-1": {"50%": 65, "90%": 109}, "percent_of_heat_by_the_lowest_three_branches_in_100_nm_grains": 87, "lattice_thermal_diffusivity_mm2_per_s": 2.1, "isochoric_heat_capacity_MJ_per_m3_K": 1.39, "heat_carriers": {"median_free_path_nm": 20, "median_speed_km_per_s": 1.9, "median_lifetime_ps": 9.7, "percent_of_heat_capacity_that_carries_half_the_heat": 4.0}, "heat_carriers_along_the_best_direction": {"median_speed_km_per_s": 1.5, "median_lifetime_ps": 9.7, "percent_of_heat_capacity_that_carries_half_the_heat": 2.6}, "heat_carriers_along_the_worst_direction": {"median_speed_km_per_s": 1.1, "median_lifetime_ps": 11, "percent_of_heat_capacity_that_carries_half_the_heat": 0.46}, "frequency_below_which_heat_is_carried_cm-1": {"50%": 62, "90%": 98}, "percent_of_heat_by_frequency_cm-1": {"0 to 20": 10, "20 to 40": 15, "40 to 60": 21, "60 to 80": 30, "80 to 100": 15, "100 to 120": 3, "120 to 140": 1, "140 to 160": 1, "over 160": 4}, "percent_of_heat_by_branch": {"1": 18, "2": 38, "3": 34, "4": 2, "5": 2, "6": 1, "7 to 12": 5}, "modes_that_carry_the_most_heat": [{"branch": 3, "at": "q = (1/21, 0, 0)", "equivalent_wavevectors": 6, "frequency_cm-1": 18, "speed_km_per_s": 4.1, "lifetime_ps": 33, "percent_of_heat": 1.8}, {"branch": 2, "at": "q = (1/21, 0, 1/3)", "equivalent_wavevectors": 6, "frequency_cm-1": 13, "speed_km_per_s": 2.1, "lifetime_ps": 110, "percent_of_heat": 1.5}, {"branch": 2, "at": "q = (1/21, 0, 0)", "equivalent_wavevectors": 6, "frequency_cm-1": 11, "speed_km_per_s": 2.5, "lifetime_ps": 73, "percent_of_heat": 1.5}, {"branch": 1, "at": "q = (1/21, 0, 1/3)", "equivalent_wavevectors": 6, "frequency_cm-1": 12, "speed_km_per_s": 1.9, "lifetime_ps": 100, "percent_of_heat": 1.1}, {"branch": 1, "at": "q = (0, 1/21, 1/3)", "equivalent_wavevectors": 6, "frequency_cm-1": 14, "speed_km_per_s": 2.1, "lifetime_ps": 77, "percent_of_heat": 1.1}, {"branch": 3, "at": "q = (1/21, 1/21, 0)", "equivalent_wavevectors": 6, "frequency_cm-1": 30, "speed_km_per_s": 4.0, "lifetime_ps": 19, "percent_of_heat": 0.8}, {"branch": 3, "at": "q = (0, 1/21, 1/3)", "equivalent_wavevectors": 6, "frequency_cm-1": 22, "speed_km_per_s": 3.2, "lifetime_ps": 19, "percent_of_heat": 0.6}, {"branch": 2, "at": "q = (2/21, 0, 1/3)", "equivalent_wavevectors": 6, "frequency_cm-1": 20, "speed_km_per_s": 2.1, "lifetime_ps": 59, "percent_of_heat": 0.6}], "heat_capacity_weighted_anharmonic_linewidth_percent_of_frequency": 2.2, "cubic_forces_at_classical_thermal_displacements_percent_of_harmonic": 28, "four_phonon_percent_of_heat_carrying_phonons_scattering": 14, "tunnelling_percent_of_conductivity": 2}, "ground_state": {"method": "r²SCAN+rVV10", "program": "dft", "energy_above_hull_meV_per_atom": 0, "magnetic_order": "none"}, "notes_on_the_results": {"notes": ["The conductivity would be 21% higher without four-phonon scattering, and 3% lower in the relaxation-time approximation.", "Our own correction for the longest sound waves, which phono3py's mesh samples poorly, gives 4% of the conductivity.", "By the fitted force constants, the lowest optical mode at Γ is 97 cm⁻¹, moving the atoms mostly perpendicular to c, with 88% of its kinetic energy on K and 12% on Pa; and the lowest mode of the waves that double the cell, at q = (0, 0, 3/2), is 30 cm⁻¹, moving the atoms mostly perpendicular to c, with 64% of its kinetic energy on Pa and 36% on As. Under 40 cm⁻¹ the fit can be off by tens of cm⁻¹, and can hide a weak instability. A mode can be low because its atoms are heavy, so these shares needn't show which atom is held most loosely.", "A separate calculation of its harmonic spectrum, by frozen waves, found no imaginary mode at its own wavevectors."]}, "run_times": {"this_property": ["Drawing of randomly displaced supercells: 1 s on 4 vCPUs (Intel Xeon).", "r²SCAN+rVV10 single point, 60 runs: from 6 s (32 atoms, 6 k-points) to 34 s (32 atoms, 24 k-points) on 16 vCPUs, summing to 15 min.", "r²SCAN+rVV10 single point, 52 runs: from 11 s (16 atoms, 2×2×2 k-mesh) to 50 s (20 atoms, 16 k-points) on 4 vCPUs (Intel Xeon), summing to 22 min.", "r²SCAN DFPT permittivity and Born charges with their ground state (4 atoms, 242 k-points, 1,936-point k-mesh for the field's response in a reduced basis, 3,872-point k-mesh for the sum of the electric susceptibility): 3.7 min on 16 vCPUs (Intel Xeon).", "phono3py and FourPhonon, phonon Boltzmann transport with three-phonon scattering and randomly sampled four-phonon processes, after a fit of force constants to given forces (4 atoms, 3,969 three-phonon q-points): 3.6 min on 16 vCPUs (AMD EPYC).", "Together these used 7.3 vCPU-hours."]}}